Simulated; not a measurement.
{"formula": "DyNiC2", "space_group": "Amm2", "property": "optical response and colour of a metal", "method": {"name": "r²SCAN", "program": "our DFT code", "known_error": "In our tests on 21 metals, its reflectance near 633 nm missed the measured one by 4 percentage points in the median, but by 19 to 28 in copper, TiN and AuAl₂, and in an earlier test by 38 in VN."}, "notes": ["The spectrum is that of independent particles, without local fields or spin–orbit coupling. The free electrons' damping isn't calculated, but taken as 0.1 eV. The transitions between bands are smeared by 0.1 eV, and their lifetimes, which would smooth peaks and dips, are left out.", "A reflectance is a flat surface's at normal incidence, and the colour is that of its mirror reflection in daylight. They and ε are means over polarisations. The film is free-standing and has that mean ε, and the sunlight is AM1.5G. The sphere is far smaller than the wavelength, and a value for a range is a mean over photon energy. The dip is the lowest clear local minimum from 390 to 750 nm, and its place is only rough.", "The 4f electrons of Dy are held in the core, so every transition from or to them is missing.", "The lowest plasmon is taken as the first energy at which ε₁ rises through zero with an ε₂ under 2, or under 5 if that zero is sharp. The strongest peak of energy loss can lie far higher. Over 8 eV ε₁ often grazes zero, so the plasmon can be many eV wide, and another zero could have counted. Its energy hasn't been tested against measurement.", "The remaining notes are on the crystal's structure and ground state.", "Dy is calculated as trivalent, with its 4f electrons held in the core, so their moment and levels are left out. Its PAW file is pslibrary's, regenerated with an added f projector that was set by agreement with VASP."], "structure": {"cell": {"a": 3.591, "b": 4.477, "c": 5.975}, "sites": [["Dy", "2a", 0, 0, 0], ["Ni", "2b", 0.5, 0, 0.3904], ["C", "4e", 0.5, 0.1527, 0.6999]], "relaxed_in": "r²SCAN", "starting_structure": "a measured one from the Crystallography Open Database"}, "values": {"unscreened_plasma_energy_of_free_electrons_eV": 3.24, "least_unscreened_plasma_energy_over_polarisations_eV": 1.96, "polarisation_of_plasmon_and_onset": "along a", "lowest_plasmon_eV": 16.66, "interband_onset_eV": 0.41, "reflectance_percent": {"450 nm": 33, "550 nm": 39, "633 nm": 45, "650 nm": 45}, "permittivity_at_633_nm": {"ε1": 7.7, "ε2": 17}, "dip_in_reflectance": {"wavelength_nm": 430, "reflectance_percent": 32}, "interband_ε2": {"0.5 eV": 3.9, "0.75 eV": 4.8, "1 eV": 5.4, "1.25 eV": 6.6, "1.5 eV": 10, "2 eV": 17, "3 eV": 9.0, "5 eV": 5.4}, "colour_CIELAB": {"L*": 69, "a*": 3, "b*": 8, "C*": 9}, "sunlight_absorbed_by_an_opaque_piece_percent": 57, "daylight_through_a_10_nm_film_percent": 34, "width_of_hyperbolic_range_eV": 0.64, "absorption_of_a_small_sphere_in_water_um2_per_um3": {"400 to 700 nm": 15, "700 to 1350 nm": 7.3}, "mean_interband_ε2_from_800_to_2500_nm": 6.2}, "ground_state": {"method": "r²SCAN", "program": "our DFT code", "energy_above_hull_meV_per_atom": 0, "magnetic_order_without_4f_moments": "none"}, "notes_on_the_results": {"notes": ["The free electrons' plasma energy is 3.24 eV (4.6 along a, 2.5 along b and 2.0 along c). The plasmon is given for light polarised along a, where the crystal conducts best. That polarisation's ε₁ first rises through zero at 1.33 eV, but with an ε₂ of 5.0 that is too damped to count as a plasmon. The lowest zero that is sharp, or has little loss, is the plasmon at 16.66 eV.", "Up to 8 eV, the mean ε₂ of the transitions between bands has local peaks of 17 at 2.0 eV and 10 at 3.3 eV. For light polarised along a, the ε₂ of the transitions between bands first reaches 1 at 0.41 eV. A clear window, in which it stays under 1 just above the plasmon, is looked for only where the plasmon lies under 5 eV.", "At 633 nm, by axis, ε is 0.59 + 6.5i along a, 8.1 + 20i along b and 14 + 25i along c. Depending on the polarisation, it reflects 33% along a, 49% along b and 52% along c, a contrast of 19 points.", "Between 0.5 and 5 eV, a small sphere of it in water absorbs with its most prominent peak at 1.20 eV, where its cross-section for each volume is 11 μm² per μm³ and ε is −3.3 + 4.5i for the polarisation that absorbs most. By 5 eV that cross-section has risen further, to 47. The sphere's plasmon needs ε₁ near −3.5 and a small ε₂.", "From 0.51 eV to 1.15 eV the crystal is hyperbolic: ε₁ is negative for one polarisation and positive for another, and in both larger in size than ε₂. The loss matters least at 0.93 eV, where ε is −13 + 5.5i along a, 15 + 7.3i along b and 15 + 6.0i along c. Its lower end is set by the positive ε₁, and just beyond it ε is 8.7 + 8.7i along c. Its upper end is set by the negative ε₁, and just beyond it ε is −4.5 + 4.5i along a."]}, "run_times": {"this_property": ["Our DFT code, r²SCAN single point with independent-particle optics (4 atoms, 1,200 k-points, 27 empty bands): 5.9 min on 4 vCPUs (AMD EPYC)."]}}